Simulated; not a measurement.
{"step": "CH2CO* → CH2* + CO*", "face": "Mo(111)", "about": "Part of a network of reactions for the thermal atomic layer deposition of Mo on itself. The slab was cut from the crystal at rev-vdW-DF2's lattice (a = 3.149 Å), and is 9.7 Å thick, with its lowest 50% of atoms held. In rev-vdW-DF2 its surface energy is 8% above that of the lowest face that was tried, (110). In rev-vdW-DF2's tests of this slab with Cl, CO and an adatom, a finer k-mesh than the energies' moved an energy of adsorption by up to 0.03 eV (1.5%), a wider cell (where the site was the same) by 0.010 eV (0.6%), and more held layers by 0.06 eV (3.7%), where the percentages are of those energies' mean size.", "method": "Plane-wave PAW DFT in our DFT code. rev-vdW-DF2 made the structures and vibrations, from starts that learned potentials proposed, and r²SCAN+rVV10, optB88-vdW and RPBE are single points on those structures. optB88-vdW is close kin to rev-vdW-DF2, so their agreement shows little, and RPBE has no dispersion, so it binds large fragments too weakly. A star marks what is adsorbed. Each fragment is alone in its cell on a clean face, where a film that grows is crowded and rough. Energies are electronic, with no zero-point energy unless they say so. The slab is Mo84, with its lowest 42 atoms held, in a cell of 1.20 nm² by 25 Å, with a dipole correction. Its k-mesh is 2×2 shifted for structures and 3×3 shifted for energies, which are extrapolated from a Gaussian smearing of 0.2 eV. Each energy had a search for lower electronic states. rev-vdW-DF2's also tested for a magnet, and the other methods have spin only where it found one. Wavenumbers are with the slab held still, so by the reduced mass the stretch of a bond to one of its atoms is too low, by up to about half where that atom is much the lighter. Reactants and products are each at their lowest found, and apart, from runs that aren't among those timed here. Free molecules and solids were relaxed in rev-vdW-DF2 too, in cells and meshes of their own, and each method has one cutoff for them and the slab. Atoms count as bonded within 1.22 times the sum of their covalent radii plus 0.1 Å, and hollows of different stacking aren't told apart.", "search": "The learned potential PET-MAD began 18 scans and 40 guesses with the bonds half made, and refined the lowest, which it also tried at 24 other places. Another learned potential climbed from 32 copies of the lowest tops. DFT tried 2 of the lowest paths, and a lower one may exist. Moves between sites and conformers are taken to be faster than the step. One calculator jumped between all these structures, which is the likely cause of any warning on its trajectory's energy.", "known_errors": ["Against 15 barriers of small molecules on Ru, Rh, Ir and NiAl, derived from measurements (three are those of functionals that match molecular beams, one of them RPBE), the mean absolute error was 0.41 eV (46% of the mean size) in rev-vdW-DF2, 0.50 (55%) in r²SCAN+rVV10, 0.35 (39%) in optB88-vdW and 0.16 (18%) in RPBE. On average rev-vdW-DF2 put the 7 from the gas 0.56 eV (77%) too low, the 5 splittings on the surface 0.29 eV (31%) too low and the 3 recombinations 0.28 eV (22%) too high. In rev-vdW-DF2, 29 differences between them of over 0.2 eV (0.87 on average) were 58% off, and 86% had the right sign. So rev-vdW-DF2 missed our pass mark (0.2 eV and 25%, with differences under 50% off and 85% right in sign). RPBE met it. Trends between faces are barely tested. No measured case had a halogen, a precursor or a large ligand, or was on Mo or a silicide.", "A random 162 steps were searched again on PET-MAD alone, about three times as hard and from another seed. In rev-vdW-DF2 its top was over 0.1 eV lower (about 14% of a typical barrier) in 24, and that much higher in 11. Only 10 of the lower ones were converged saddles that lead to the products, and those were at most 0.5 eV lower.", "As a test of the program alone, VASP made r²SCAN+rVV10 single points on the same structures for 1099 steps of smaller fragments without spin. Its barriers differed from our DFT code's by a mean 0.004 eV (0.6% of their mean size), and by at most 0.03."], "outcome": "The top is a saddle that was converged on DFT's forces, with a negative curvature along its mode. DFT relaxations from its two sides gave the structures before and after it. Those could stop at 0.05 eV/Å, so either may be a shelf and no true minimum.", "top_above_the_reactants_eV": {"rev-vdW-DF2": 0.54, "r²SCAN+rVV10": 0.51, "optB88-vdW": 0.67, "RPBE": 0.74, "range": "0.23 eV, 37% of their mean size (0.16 eV without RPBE)"}, "top_above_the_free_molecule_eV": {"rev-vdW-DF2": -2.13, "r²SCAN+rVV10": -2.4, "optB88-vdW": -2.01, "RPBE": -1.15, "range": "1.25 eV, 65% of their mean size (0.39 eV without RPBE)", "signs": "agree"}, "reaction_energy_eV": {"rev-vdW-DF2": 0.04, "r²SCAN+rVV10": 0.03, "optB88-vdW": 0.13, "RPBE": 0.14, "range": "0.11 eV, of values near zero (0.10 eV without RPBE)", "signs": "too near zero to tell"}, "rates": {"about": "By transition-state theory, at kT/h over the highest in free energy of the top and the two sides, with no tunnelling, diffusion or count of equivalent paths. Where two fragments meet, a constant is per site, and is to be multiplied by both coverages. The adsorbate's atoms vibrate harmonically on a rigid slab, with imaginary modes and those under 50 cm⁻¹ raised to that, which understates the entropy of what is loosely bound.", "°C": [200, 300, 400], "forward": {"rev-vdW-DF2_zero_point_change_to_the_top_eV": -0.1, "rev-vdW-DF2_prefactor_over_the_top_at_300_°C_per_s": "5.4e+12", "log10_rate_constant_per_s": {"rev-vdW-DF2": [8.0, 8.8, 9.5], "r²SCAN+rVV10": [8.3, 9.1, 9.7], "optB88-vdW": [6.6, 7.7, 8.5], "RPBE": [5.9, 7.1, 8.0], "range": [2.4, 2.0, 1.7], "range_without_RPBE": [1.7, 1.4, 1.2]}}, "backward": {"rev-vdW-DF2_zero_point_change_to_the_top_eV": 0.03, "rev-vdW-DF2_prefactor_over_the_top_at_300_°C_per_s": "2.0e+12", "log10_rate_constant_per_s": {"rev-vdW-DF2": [6.7, 7.6, 8.3], "r²SCAN+rVV10": [6.9, 7.9, 8.5], "optB88-vdW": [6.3, 7.3, 8.0], "RPBE": [5.7, 6.8, 7.6], "range": [1.2, 1.1, 0.9], "range_without_RPBE": [0.6, 0.6, 0.5]}}, "from_the_gas": {"about": "Of an ideal gas that is trapped at every collision, and then either leaves or takes this step, on 15 sites a nm².", "collisions_per_site_and_s_at_10_Pa": [12000.0, 11000.0, 10000.0], "log10_chance_per_collision": {"rev-vdW-DF2": [0.0, 0.0, 0.0], "r²SCAN+rVV10": [0.0, 0.0, 0.0], "optB88-vdW": [0.0, 0.0, 0.0], "RPBE": [0.0, 0.0, 0.0], "range": [0.0, 0.0, 0.0], "range_without_RPBE": [0.0, 0.0, 0.0]}}}, "in_rev-vdW-DF2": {"apart": {"CH2CO*": "C to 1 Mo; C to 2 Mo; O to 1 Mo", "CH2*": "C to 3 Mo", "CO*": "C to 4 Mo; O to 1 Mo"}, "along_the_path": {"before": {"eV_against_the_top_on_the_structures_mesh": -0.32, "parting_C1–C4_Å": 1.52, "bonded": "C to 4 Mo (×2); H to 1 Mo; O to 1 Mo"}, "top": {"eV_against_the_top_on_the_structures_mesh": 0.0, "parting_C1–C4_Å": 1.93, "bonded": "C to 3 Mo (×2); H to 1 Mo; O to 1 Mo"}, "after": {"eV_against_the_top_on_the_structures_mesh": -0.42, "parting_C1–C4_Å": 2.77, "bonded": "C to 3 Mo (×2); O to 1 Mo"}}, "at_the_top": {"bonds_to_the_slab_Å": {"C1–Mo(s)": [2.24, 2.31, 2.5], "H2–Mo(s)": [2.09], "C4–Mo(s)": [2.13, 2.26, 2.45], "O5–Mo(s)": [2.11]}, "own_bonds_Å": {"C1–H2": 1.14, "C1–H3": 1.11, "C1–C4": 1.93, "C4–O5": 1.28}, "bader_charge_e": -1.49, "bader_charges_e": {"C1": -0.58, "H2": -0.01, "H3": 0.03, "C4": 0.2, "O5": -1.12}, "work_function_eV": {"clean": 4.27, "with_it": 4.32}, "d_band_centre_of_the_bonded_atoms_when_clean_eV": -0.14, "largest_move_of_a_slab_atom_Å": 0.19, "wavenumbers_cm-1": "289i 167 195 279 310 379 393 464 562 855 1023 1263 1328 2534 2856", "structure_Å": "C1 0.00 0.00 1.11; H2 -1.04 0.36 1.40; H3 0.43 -0.30 2.09; C4 0.38 1.88 0.96; O5 -0.39 2.52 1.77; Mo(s) 0.39 -1.35 -0.65; Mo(s) 1.94 0.73 0.08; Mo(s) -2.11 -0.79 0.02; Mo(s) 1.26 3.09 -0.73; Mo(s) -1.31 3.44 0.11"}}, "notes": ["No barrier was sought between the gas and its adsorbed state."], "run_times": ["a search for a fragment's poses with the learned potential PET-MAD (89 atoms): 266 s on 16 vCPUs (AMD EPYC).", "a search for a step's saddles with the learned potential PET-MAD (89 atoms): 560 s on 16 vCPUs (AMD EPYC).", "rev-vdW-DF2 search for a saddle and its ends in our DFT code, with the learned potential PET-MAD choosing the steps (89 atoms): 625 s on 16 vCPUs (AMD EPYC).", "rev-vdW-DF2 relaxation of a slab in our DFT code (84 atoms): 71 s on 16 vCPUs (Intel Xeon).", "rev-vdW-DF2 single point on a slab in our DFT code, with a search for lower electronic states, 3 runs (84 to 89 atoms): 55 to 929 s each on 16 vCPUs (AMD EPYC, Intel Xeon).", "r²SCAN+rVV10 single point on a slab in our DFT code, with a search for lower electronic states, 2 runs (84 to 89 atoms): 183 to 272 s each on 16 vCPUs (AMD EPYC).", "optB88-vdW single point on a slab in our DFT code, with a search for lower electronic states, 2 runs (84 to 89 atoms): 81 to 99 s each on 16 vCPUs (Intel Xeon).", "RPBE single point on a slab in our DFT code, with a search for lower electronic states, 2 runs (84 to 89 atoms): 168 to 196 s each on 16 vCPUs (Intel Xeon).", "searches for saddles and their ends with a learned potential, and not DFT (89 atoms): 23 s on one shared H100.", "rev-vdW-DF2 force constants of an adsorbate by finite differences in our DFT code (89 atoms): 647 s on 16 vCPUs (Intel Xeon)."]}